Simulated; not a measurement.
{"formula": "K4Ce3MnSe8", "space_group": "R-3m", "property": "electric field gradients and quadrupole couplings", "method": {"name": "r²SCAN+rVV10", "program": "dft", "known_error": "In our tests on 74 crystals, none a known magnet or with a U, 83 quadrupole couplings lay typically 10% from the measured ones, but small ones can be far off, and in four salts with nearly degenerate d orbitals Fe's Mössbauer splittings were mostly 1.6 to 3 times too large."}, "notes": ["The gradients are for atoms at rest. Vzz is the tensor's principal value of largest size. A coupling is the size of eQVzz/h, for the isotope's tabulated quadrupole moment Q (Stone, IAEA, INDC(NDS)-0833, 2021). A site's number counts its element's sites in the structure's order.", "Spin–orbit coupling is left out, which can move the gradients at and beside Ce. In our tests it moved some heavy elements' by next to nothing, and Bi's in Bi₂Se₃ by over half.", "The gradients are those of the magnetic state, whose order, uneven filling of the orbitals or slight distortion can give a site a gradient or an asymmetry that the structure's symmetry forbids. Where it makes a site's atoms differ, the largest is given. An NQR line leaves out the hyperfine field of that order, which would split it.", "The remaining notes are on the crystal's structure and ground state.", "r²SCAN leaves the 4f electron of trivalent Ce at the Fermi level, which can make an insulator a metal. A partly filled 4f shell has several states in r²SCAN, and a calculation can end in one that is up to 0.1 eV per atom above the lowest.", "Without a U, r²SCAN+rVV10 can turn an insulating sulfide or selenide with moments into a metal, as r²SCAN did GaV₄S₈ in our tests, though most such metals had no gap in HSE06 either.", "r²SCAN+rVV10 can give a metal moments that are too large, or that the real one lacks, and can choose the wrong order."], "caution": "The crystal's structure or ground state is in some doubt; see the notes after the results.", "structure": {"cell": {"a": 8.484, "c": 22.617}, "sites": [["K", "3a", 0, 0, 0], ["K", "9e", 0.5, 0, 0], ["Ce", "9d", 0.5, 0, 0.5], ["Mn", "3b", 0, 0, 0.5], ["Se", "6c", 0, 0, 0.2383], ["Se", "18h", 0.1621, 0.8379, 0.5685]], "relaxed_in": "r²SCAN+rVV10", "starting_structure": "a calculated one from the Alexandria database"}, "values": {"sites": {"K1": {"Vzz_1e21_V_per_m2": -1.25, "asymmetry": 0.0, "isotope": "39K", "quadrupole_coupling_size_MHz": 1.82, "highest_NQR_line_MHz": 0.909}, "K2": {"Vzz_1e21_V_per_m2": -1.43, "asymmetry": 0.04, "isotope": "39K", "quadrupole_coupling_size_MHz": 2.09, "highest_NQR_line_MHz": 1.04}, "Ce": {"Vzz_1e21_V_per_m2": null}, "Mn": {"Vzz_1e21_V_per_m2": 0.59, "asymmetry": 0.0, "Vzz_axis": "along c", "isotope": "55Mn", "quadrupole_coupling_size_MHz": 4.72, "highest_NQR_line_MHz": 1.42}, "Se1": {"Vzz_1e21_V_per_m2": 0.94, "asymmetry": 0.0}, "Se2": {"Vzz_1e21_V_per_m2": 5.35, "asymmetry": 0.19}}}, "ground_state": {"method": "r²SCAN+rVV10", "program": "dft", "energy_above_hull_meV_per_atom": 26, "magnetic_order": "ferromagnetic", "kind_of_order_is_decided_in_this_method": false}, "notes_on_the_results": {"notes": ["In 10²¹ V/m², Vzz comes out as +4.04 (asymmetry 0.76) at Ce. That isn't given as a value, since the f shell may be partly filled, and this calculation can't be relied on for which of its orbitals are filled.", "By Löwdin's projections, Mn's d orbitals hold 5.29 electrons, and dxy + dx²−y² − (dxz + dyz)/2 − dz² is +0.02, with z along the axis of Vzz. These counts move charge from anions to cations, so they compare only between sites with like neighbours, and to about 0.03 electron. A positive imbalance makes Vzz more positive, but uneven p orbitals, which aren't counted, often outweigh it.", "At K1, K2, Se1 and Se2, a coarser mesh of k-points may change the gradient by up to a quarter, or by 0.04 × 10²¹ V/m² where it is small.", "The remaining notes are on the crystal's structure and ground state.", "The magnetic order is undecided, since the lowest states are too close to rank with confidence.", "The ground state's Fermi level lies less than 0.1 eV above a gap of about 0.3 eV, with 2 electrons between them for every 16 atoms, and less than 0.1 eV below a gap of about 0.7 eV, with 1 hole between them for every 16 atoms."]}, "run_times": {"this_property": ["r²SCAN+rVV10 single point with electric field gradients, 2 runs (16 atoms, spin-polarised): 3.4 min (6×6×6 k-mesh) and 3.9 min (432 k-points) on 16 vCPUs (Intel Xeon).", "r²SCAN+rVV10 single point (16 atoms, 8×8×8 k-mesh, spin-polarised): 5.0 min on 16 vCPUs (Intel Xeon).", "Together these used 3.3 vCPU-hours."]}}